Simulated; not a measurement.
{"formula": "MnICl", "space_group": "P2_1/m", "property": "relaxed structure and formation energy", "method": {"name": "r²SCAN+U+rVV10 (U = 1.7 eV on Mn)", "program": "dft", "known_error": "On oxides and halides with a U in our tests, it missed measured formation enthalpies by 0.03 eV per atom and volumes by 2% on average. Its competing phases and elements may have used any of our builds. Put on one zero, their energies agreed within 0.13 meV per atom in nine of ten, but about one magnetic run in fifty ended in another state."}, "notes": ["A learned potential took the relaxation's first steps, and DFT finished it. No distortion of lower symmetry was looked for, except any that an order of spins or orbitals brings, so the crystal may be unstable against one.", "The values with spin–orbit coupling rest on a further run, with no atom moved and the spins started along c. All the others leave it out.", "The hull is built from a list of measured and predicted phases of these elements, in the same method. Most of those were relaxed by a learned potential and then loosely by DFT, which in a few left the potential's cell as it was.", "The energies of the metals with a U, and of O₂, F₂ and Cl₂, each have a shift that is fitted to measured formation enthalpies.", "The formation energy is relative to Mn's fitted energy, solid I₂ and Cl₂'s fitted energy.", "Its gap is called direct or indirect in the zone of the magnetic cell, which is twice as large as the crystal's primitive cell and folds its bands.", "In our tests on five chlorides and bromides, the gap in r²SCAN with a U was up to 1.5 eV too narrow.", "r²SCAN+U+rVV10 can choose the wrong magnetic order, or give one to a crystal that really has none."], "structure": {"cell": {"a": 6.697, "b": 3.953, "c": 6.737, "beta": 96.02}, "sites": [["Mn", "2e", 0.241, 0.25, 0.0027], ["I", "2e", 0.6108, 0.25, 0.2608], ["Cl", "2e", 0.8953, 0.25, 0.8042]], "relaxed_in": "r²SCAN+U+rVV10 (U = 1.7 eV on Mn)", "before_relaxation": {"source": "a calculated one from the Open Quantum Materials Database", "space_group": "P2_1/m", "cell": {"a": 6.742, "b": 3.957, "c": 7.08, "beta": 91.46}, "sites": [["Mn", "2e", 0.2371, 0.25, 0.0021], ["I", "2e", 0.5879, 0.25, 0.2407], ["Cl", "2e", 0.9111, 0.25, 0.8148]]}}, "values": {"formation_energy_eV_per_atom": -1.22, "energy_above_hull_meV_per_atom": 22, "band_gap_eV": 3.09, "gap_is_direct": true, "least_direct_gap_eV": 3.09, "density_g_per_cm3": 4.07, "volume_Å3_per_atom": 29.56, "magnetic_order": "antiferromagnetic", "kind_of_order_is_decided_in_this_method": true, "net_moment_μB_per_formula_unit": 0.0, "formation_energy_with_spin_orbit_eV_per_atom": -1.21, "band_gap_with_spin_orbit_eV": 2.99, "dimensions_of_bonding": 2, "is_polar": false, "nearest_neighbours_Å": {"Mn–Cl": 2.55, "Mn–I": 2.87}, "neighbours": {"Mn": "3 Cl (1 at 2.55 and 2 at 2.58 Å) and 3 I (1 at 2.87 and 2 at 2.90 Å) [MnCl₃I₃ octahedron, angles 85 to 100°]", "I": "3 Mn (1 at 2.87 and 2 at 2.90 Å)", "Cl": "3 Mn (1 at 2.55 and 2 at 2.58 Å)"}, "shortest_distances_of_other_pairs_Å": {"Mn–Mn": 3.78}, "lowest_mixture_of_other_formulas": [{"formula": "MnCl2", "space_group": "R-3m", "share_of_atoms": 0.5, "formation_energy_eV_per_atom": -1.635, "structure_is_from": "the Materials Project"}, {"formula": "MnI2", "space_group": "P-3m1", "share_of_atoms": 0.5, "formation_energy_eV_per_atom": -0.848, "structure_is_from": "the Materials Project"}], "energy_above_that_mixture_meV_per_atom": 22}, "notes_on_the_results": {"notes": ["Through its 3 I and 3 Cl, Mn shares edges with 6 Mn.", "The strongest bonds, judged by their lengths, form layers, and the shortest contact between those is I–Cl at 3.95 Å.", "Another structure of this formula, one from Alexandria in space group P2_1/c, lies 2 meV per atom below the crystal, which counts as a tie, and has nearly the same volume.", "Occupations of the d shells' natural orbitals, out of 1 for each spin, with U = 1.7 eV on Mn: Mn, majority 1.00 × 5 and minority 0.10 × 2, 0.02 × 3."]}, "run_times": {"relaxation_and_ground_state": ["The learned potential PET-OMat, first guess at the structure, which DFT may not use (6 atoms): 11 s on 4 vCPUs (AMD EPYC).", "r²SCAN+U+rVV10 single point, 18 runs (spin-polarised): from 9 s (6 atoms, 60 k-points, light settings) to 24 s (12 atoms, 30 k-points, light settings) on 4 vCPUs (Intel Xeon), summing to 4.6 min.", "r²SCAN+U+rVV10 single point, 8 runs (spin-polarised, light settings): from 5 s (12 atoms, 3×3×3 k-mesh) to 10 s (12 atoms, 84 k-points) on 16 vCPUs (Intel Xeon), summing to 66 s.", "r²SCAN+U+rVV10 relaxation, 8 runs (spin-polarised): from 6 s (6 atoms, 54 k-points, 3 steps) to 24 s (12 atoms, 24 k-points, 8 steps) on 16 vCPUs, summing to 1.9 min.", "r²SCAN+U+rVV10 single point with band energies, 2 runs (12 atoms, 120 k-points, spin-polarised): 8 s (bands at 10 k-points) and 18 s (bands at 67 k-points) on 16 vCPUs (AMD EPYC).", "r²SCAN+U+rVV10 single point with band energies (12 atoms, 18 k-points, bands at 10 k-points, spin-polarised): 20 s on 4 vCPUs (Intel Xeon).", "r²SCAN+U+rVV10+SOC single point with band energies (12 atoms, 18 k-points, bands at 10 k-points): 22 s on 16 vCPUs (Intel Xeon).", "Together these used 81 vCPU-minutes."]}}